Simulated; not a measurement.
{"formula": "C16H16BrNO4", "space_group": "Cc", "property": "band gap", "method": {"name": "HSE06, without phonons or spin–orbit coupling, but for the values that name the coupling", "program": "dft", "known_error": ""}, "notes": ["HSE06's band edges were sought on its k-mesh, at points where the ground state's bands lie at or near their edges, and where its own levels pointed to a narrower gap. So a place that symmetry doesn't fix is usually taken from those bands, and is only rough.", "Coordinates of k are in the reciprocal axes of the conventional cell."], "structure": {"cell": {"a": 9.081, "b": 25.644, "c": 7.041, "beta": 110.74}, "sites": [["C", "4a", 0, 0.0479, 0], ["C", "4a", 0.0185, 0.3927, 0.2459], ["C", "4a", 0.0244, 0.3491, 0.131], ["C", "4a", 0.1987, 0.4525, 0.8529], ["C", "4a", 0.2322, 0.2815, 0.6442], ["C", "4a", 0.2421, 0.0964, 0.5469], ["C", "4a", 0.2476, 0.1405, 0.4358], ["C", "4a", 0.3453, 0.3344, 0.9333], ["C", "4a", 0.3771, 0.2916, 0.0636], ["C", "4a", 0.3704, 0.385, 0.013], ["C", "4a", 0.3774, 0.0807, 0.7035], ["C", "4a", 0.3881, 0.1682, 0.477], ["C", "4a", 0.4355, 0.2999, 0.273], ["C", "4a", 0.4265, 0.3929, 0.2237], ["C", "4a", 0.461, 0.3502, 0.3536], ["C", "4a", 0.4728, 0.2563, 0.4215], ["H", "4a", 0.0002, 0.0059, 0.0186], ["H", "4a", 0.1237, 0.4052, 0.3683], ["H", "4a", 0.1343, 0.3287, 0.1616], ["H", "4a", 0.1196, 0.0631, 0.07], ["H", "4a", 0.1395, 0.2686, 0.698], ["H", "4a", 0.1, 0.4267, 0.7751], ["H", "4a", 0.1414, 0.1545, 0.3187], ["H", "4a", 0.1332, 0.0749, 0.5136], ["H", "4a", 0.1838, 0.2867, 0.4803], ["H", "4a", 0.1921, 0.465, 0.9977], ["H", "4a", 0.1959, 0.4863, 0.7585], ["H", "4a", 0.3263, 0.2526, 0.6838], ["H", "4a", 0.2822, 0.2173, 0.2369], ["H", "4a", 0.3588, 0.2524, 0.0033], ["H", "4a", 0.4227, 0.4343, 0.5707], ["H", "4a", 0.5032, 0.355, 0.5162], ["O", "4a", 0.0743, 0.2393, 0.0925], ["O", "4a", 0.2903, 0.3313, 0.7281], ["O", "4a", 0.3454, 0.4264, 0.8839], ["O", "4a", 0.4426, 0.4431, 0.2854], ["N", "4a", 0.3845, 0.2124, 0.3577], ["Br", "4a", 0.3653, 0.0228, 0.8657]], "relaxed_in": "r²SCAN+rVV10", "starting_structure": "a measured one from the Crystallography Open Database"}, "values": {"band_gap_eV": 3.91, "gap_type": "indirect", "valence_top_at": "Γ", "conduction_bottom_at": "near k = (0.1, 1, −0.35)", "least_direct_gap_eV": 3.96, "least_direct_gap_at": "near k = (0.33, 1, −0.33)", "band_gap_with_spin_orbit_eV": 3.91}, "ground_state": {"method": "r²SCAN+rVV10", "program": "dft", "energy_above_hull_meV_per_atom": 267, "band_gap_eV": 3.16, "magnetic_order": "none"}, "notes_on_the_results": {"notes": ["Spin–orbit coupling doesn't change the gap in r²SCAN on this structure, and so is taken not to change HSE06's.", "The remaining notes are on the crystal's structure and ground state.", "Its volume ends 7% smaller than in the measured structure from which it began. The calculation leaves out thermal and zero-point expansion."]}, "run_times": {"this_property": ["HSE06 single point with band energies (76 atoms, 6 k-points, bands at 8 k-points): 2.6 min on 16 vCPUs (Intel Xeon).", "r²SCAN single point, 2 runs (76 atoms): 22 s (15 k-points) and 39 s (48 k-points) on 16 vCPUs (Intel Xeon).", "r²SCAN single point with band energies, 2 runs (76 atoms, 15 k-points): 27 s (bands at 58 k-points) and 1.8 min (bands at 47 k-points) on 16 vCPUs.", "r²SCAN+SOC single point with band energies (76 atoms, 15 k-points, with a search for the band edges over many further k-points): 3.6 min on 16 vCPUs (Intel Xeon).", "Together these used 2.5 vCPU-hours.", "Of these, the runs added for a study of the band edges with spin–orbit coupling (methods run: r²SCAN, r²SCAN+SOC) used 1.8 vCPU-hours.", "A calculation may also rest on runs that weren't added for it."]}}